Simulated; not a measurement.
{"formula": "VO", "space_group": "Pmmn", "property": "the band gap in LAK, TASK, mTASK or HLE17, semilocal stand-ins for a hybrid", "method": {"name": "a meta-GGA made for gaps, starting from the crystal as relaxed in r²SCAN+U (U = 1 eV on V)", "program": "VASP 6.6.1", "settings": {"functional": "TASK"}, "run_in": "TASK", "in_general": "Each meta-GGA is self-consistent on the ground state's structure and magnetic order, without spin–orbit coupling. In our tests against measured gaps, mean errors for s–p semiconductors and wide-gap insulators were: TASK +0.1 and −0.5 eV, mTASK +0.4 and +0.5, LAK −0.2 and −2.4, HLE17 −0.3 and −1.7, and r²SCAN −0.6 and −2.5. All were low for oxides with empty d shells, and TASK averaged −0.7 in oxides and fluorides. VASP gives the levels, and our own scripts find the band edges. Any check in GPAW calls Libxc through a wrapper of our own for LAK and HLE17, and makes some of its PAW files afresh.", "caveats": ["Real VO has many of both its V and its O sites empty. This is the ideal structure, with none empty."]}, "values": {"band_gap_in_TASK_in_eV": 1.45, "excess_of_the_least_direct_gap_over_the_band_gap_in_TASK_in_eV": 0.39}, "structure": {"origin_choice": 2, "cell": {"a": 3.149, "b": 4.299, "c": 2.958}, "sites": [["V", "2a", 0.25, 0.25, 0.2146], ["O", "2b", 0.25, 0.75, 0.2819]], "relaxed_in": "r²SCAN+U (U = 1 eV on V)", "starting_structure": "a calculated one from the Materials Project"}, "notes_on_the_results": {"notes": ["Band gap in TASK, by VASP, on the structure and in the magnetic order that r²SCAN+U gave: 1.45 eV, indirect. The least direct gap is 1.84 eV. That is in the zone of the magnetic cell, which is twice as large as the crystal's primitive cell and folds its bands.", "Band gap in r²SCAN+U itself, by our DFT code in the ground state: 2.28 eV, indirect.", "Moments within atomic spheres in TASK: V 2.20 μB (r²SCAN+U has 2.17)."]}, "run_times": {"this_calculation": ["VASP, TASK ground state and band-edge search, including its r²SCAN start (8 atoms, 120 k-points, spin-polarised): 7.8 min on 16 vCPUs (AMD EPYC)."]}}